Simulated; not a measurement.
{"material": "Two layers of PtSe₂, antiparallel, under a vertical pressure of 4 GPa", "series": ["Two layers of PtSe₂, antiparallel: the vertical pressure changes"], "method": "Plane-wave PAW DFT in VASP, with static nuclei and a dipole correction, for a free-standing stack. It's relaxed in r²SCAN+rVV10 at 400 eV and 12×12 k-points, and again in each of rev-vdW-DF2, optB86b-vdW and LDA, on that method's own lattice. The lattice is the lone layer's. HSE06-D3(BJ) gives single points on the r²SCAN+rVV10 structures, at 350 eV and 9×9 k-points. Levels are generalised Kohn–Sham ones, on the mesh and the lines of symmetry, or for HSE06 on its mesh and at the main method's edges and valleys. Spin–orbit coupling is left out unless it's named, and starts with spin were tried in r²SCAN+rVV10. Each layer's type of structure is assumed, and it may never have been made in that form. The whole upper layer is shifted along the cell's long diagonal, and at each shift only its mean place in the plane is held. Each stacking keeps its symmetry, which in the hollows is threefold. Barriers and stresses are read from a Fourier series through those energies and slopes. The pressure is a constant force on the outermost atoms, whose work the energies include. Real bilayers switch by moving their walls, so the barrier gives no coercive field. The FFT grids are set by hand, so that compared runs share them, and VASP warns wherever one is under its accurate size.", "definitions": "In the eclipsed stacking the facing anions lie over each other, and the hollow ones are a third and two thirds of the cell's long diagonal from it. A stacking's letters are its planes' sites from the bottom, with capitals for the anions and a space between layers. Two layers are parallel if the sites run the same way from the first plane of each to its second. The binding energy is against the layers alone on the same lattice, per area of one interface, and a spacing is between the facing planes of atoms. The potential's step is the electrostatic potential in the vacuum above less that below, and so is positive where the dipole points up. An electron's vacuum level is that much higher below than above. The polarisation is the dipole per area, which is ε₀ times the step. The moved electrons are those that cross the middle of a gap as the layers are put together.", "known_errors": ["Against measurements, r²SCAN+rVV10's mean absolute error, as a share of their mean, is 16% for the steps of BN's and four dichalcogenides' parallel stacks of 2 to 6 layers (chiefly Wang et al., arXiv:2108.07659, and Cao et al., arXiv:2407.20303; 14 values, mostly too low; 18% in changes between like cases, with 13 of 16 the right way; mark met); 2.8% for a BN bilayer's steps up to 1.7 GPa (arXiv:2609.30491; 5 values, mostly too high; 13% in changes between like cases, with 10 of 10 the right way; mark met); 6% for the splittings at K between the layers of WSe₂ (2 values; 36% in changes between like cases, with 1 of 1 the right way; mark met); 7% for bilayers' shear modes (10 values, mostly too low; 29% in changes between like cases, with 4 of 4 the right way; mark met); 6% for their breathing modes (7 values, mostly too low; 48% in changes between like cases, with 5 of 5 the right way; mark met); 51% for a shear wall's width in WS₂ (Weston et al., arXiv:1911.12664, who don't define it; 1 value, too high; mark missed); 0.3% for hexagonal layers' lattice constants, against their bulk crystals' (11 values, mostly too high; 2.2% in changes between like cases, with 53 of 53 the right way; mark met); 1.6% for the distances between layers' middles, against their bulk crystals' (13 values, mostly too high; 3.4% in changes between like cases, with 67 of 67 the right way; mark met). The marks are our own, and were set beforehand.", "Barriers and binding energies weren't checked against measurements. In an early sample of these bilayers, the bridge's energy differs from the RPA's by 6% (40 cases, and 30% at worst) in r²SCAN+rVV10, and by 77% (40 cases, mostly above, and 124% at worst) in HSE06-D3(BJ). Neither the RPA nor HSE06-D3(BJ) has its own spacings, on which that energy depends steeply.", "The LDA has no long-range dispersion. Its binding energies in an early sample of bilayers differ from r²SCAN+rVV10's by 34% (144 cases, mostly below, and 50% at worst).", "In an early sample, Quantum ESPRESSO differs from VASP by 7% (47 cases, mostly below, and at worst −9.9 against +1.9 mV) in the step, and 11% (56 cases, mostly below, and 18% at worst) in the bridge's energy. Each such percentage is the sum of the differences' sizes over the sum of the values'. A later case can differ by more than the sample's worst.", "A Janus layer's own step differs between the codes through Quantum ESPRESSO's potentials, which were made for PBE. In one MoSSe layer its step is 11% under VASP's with PseudoDojo's and 5% over with SG15's, while harder potentials move VASP's by under 2%.", "Band edges and gaps weren't checked against measurements. These methods' gaps, HSE06's included, are usually under a free layer's quasiparticle gap."], "layers_from_the_bottom": [{"layer": "PtSe₂", "structure": "octahedral (T)", "r²SCAN+rVV10": {"own_lattice_constant_A": 3.687, "strain_percent": 0.0, "size_of_its_own_step_V": 0.0}}], "symmetry": "The two hollow stackings are each other's mirror images, with the same energy and opposite dipoles. So only the first is listed, and the bridge and the eclipsed stacking have no vertical dipole.", "lattice_constant_A": {"r²SCAN+rVV10": 3.687, "rev-vdW-DF2": 3.713, "optB86b-vdW": 3.71, "LDA": 3.679}, "stackings": {"first hollow": {"sites": "AbC AcB", "spacing_A": {"r²SCAN+rVV10": 2.584, "rev-vdW-DF2": 2.47, "optB86b-vdW": 2.472, "LDA": 2.384}, "potential's_step_mV": {"r²SCAN+rVV10": 131.2, "rev-vdW-DF2": 121.2, "optB86b-vdW": 121.6, "LDA": 138.7, "HSE06-D3(BJ)": 143.6}, "upward_force_left_on_the_upper_layer_eV_per_A_per_cell": {"HSE06-D3(BJ)": -0.249}, "electrons_moved_up_1e12_per_cm2": {"r²SCAN+rVV10": [-5.88]}, "rise_of_the_mean_potential_at_the_atoms_between_the_layers_mV": {"r²SCAN+rVV10": 115.3, "rev-vdW-DF2": 103.9, "rev-vdW-DF2 with spin–orbit coupling": 108.3, "optB86b-vdW": 104.5, "LDA": 122.0, "HSE06": 129.4}, "shear_mode_of_rigid_layers_per_cm": {"r²SCAN+rVV10": 25.0, "rev-vdW-DF2": 26.3, "optB86b-vdW": 26.3, "LDA": 27.7}, "breathing_mode_of_rigid_layers_per_cm": {"r²SCAN+rVV10": 42.7, "rev-vdW-DF2": 45.7, "optB86b-vdW": 45.6, "LDA": 49.2}, "gap_eV": {"r²SCAN+rVV10": 0.581, "LDA": 0.267, "HSE06": 0.901}, "valence_and_conduction_edges_against_the_vacuum_above_eV": {"r²SCAN+rVV10": [-5.107, -4.525], "LDA": [-4.938, -4.672], "HSE06": [-5.222, -4.32]}, "their_places": {"r²SCAN+rVV10": ["0.21 of the way from Γ to K, with 53% and 47% on the layers from the bottom", "0.50 of the way from Γ to M, with 46% and 55% on the layers from the bottom"], "rev-vdW-DF2 with spin–orbit coupling": ["0.21 of the way from Γ to K, with 54% and 46% on the layers from the bottom", "0.50 of the way from Γ to M, with 43% and 57% on the layers from the bottom"], "HSE06": ["0.21 of the way from Γ to K, with 52% and 48% on the layers from the bottom", "0.50 of the way from Γ to M, with 45% and 55% on the layers from the bottom"]}}, "bridge": {"sites": "midway between the hollows", "energy_over_the_first_hollow_meV_per_cell": {"r²SCAN+rVV10": 61.02, "LDA": 73.03, "HSE06-D3(BJ)": 81.69}, "spacing_A": {"r²SCAN+rVV10": 2.691, "LDA": 2.494}, "upward_force_left_on_the_upper_layer_eV_per_A_per_cell": {"HSE06-D3(BJ)": -0.226}}, "eclipsed": {"sites": "AbC CbA", "energy_over_the_first_hollow_meV_per_cell": {"r²SCAN+rVV10": 348.22, "rev-vdW-DF2": 384.51, "optB86b-vdW": 383.79, "LDA": 410.75, "HSE06-D3(BJ)": 470.37}, "spacing_A": {"r²SCAN+rVV10": 3.371, "rev-vdW-DF2": 3.297, "optB86b-vdW": 3.298, "LDA": 3.255}, "upward_force_left_on_the_upper_layer_eV_per_A_per_cell": {"HSE06-D3(BJ)": -0.158}}}, "sliding_between_the_hollows": {"change_in_the_step_from_the_first_to_the_second_mV": {"r²SCAN+rVV10": -262.4, "rev-vdW-DF2": -242.5, "optB86b-vdW": -243.1, "LDA": -277.4, "HSE06-D3(BJ)": -287.1}, "half_the_change_in_polarisation_pC_per_m": {"r²SCAN+rVV10": 1.162, "rev-vdW-DF2": 1.074, "optB86b-vdW": 1.076, "LDA": 1.228, "HSE06-D3(BJ)": 1.271}, "methods_agree_on_that_change's_sign": "yes", "barrier_from_the_lower_hollow_meV_per_cell": {"r²SCAN+rVV10": 61.02, "LDA": 73.03}, "barrier_from_the_lower_hollow_meV_per_A2": {"r²SCAN+rVV10": 5.183, "LDA": 6.232}, "largest_shear_stress_out_of_the_lower_hollow_MPa": {"r²SCAN+rVV10": 1212.0, "rev-vdW-DF2": 1317.0, "optB86b-vdW": 1315.0, "LDA": 1456.0}}, "lone_wall_between_opposite_domains": {"model": "These are worked out from each method's sliding curve and the layer's stiffness, by the continuum Frenkel–Kontorova model of two flat sheets that share the strain, and not from a cell with a wall in it. A shear wall runs along the slip, and a tensile one across it. The width is the slip over its steepest gradient.", "layer's_C11_and_C12_N_per_m": {"r²SCAN+rVV10": [81.9, 22.9], "rev-vdW-DF2": [71.7, 19.9], "optB86b-vdW": [72.1, 20.2], "LDA": [75.3, 20.8]}, "shear_wall's_energy_eV_per_nm": {"r²SCAN+rVV10": 1.373, "rev-vdW-DF2": 1.356, "optB86b-vdW": 1.354, "LDA": 1.442}, "shear_wall's_width_nm": {"r²SCAN+rVV10": 2.01, "rev-vdW-DF2": 1.81, "optB86b-vdW": 1.81, "LDA": 1.75}, "tensile_wall's_energy_eV_per_nm": {"r²SCAN+rVV10": 2.288, "rev-vdW-DF2": 2.257, "optB86b-vdW": 2.258, "LDA": 2.398}, "tensile_wall's_width_nm": {"r²SCAN+rVV10": 3.34, "rev-vdW-DF2": 3.01, "optB86b-vdW": 3.02, "LDA": 2.92}}, "r²SCAN+rVV10_along_the_long_diagonal": {"shift_from_the_eclipsed_stacking_A": [0.0, 1.064, 2.129, 2.661, 3.193], "energy_meV_per_cell": [348.22, 212.11, 0.0, 33.9, 61.02], "spacing_A": [3.371, 3.016, 2.584, 2.639, 2.691], "potential's_step_mV": [0.0, 26.9, 131.2, 89.3, 0.0]}, "r²SCAN+rVV10_structure_in_the_first_hollow": {"cell_A": [[3.1932, -1.8436, 0.0], [3.1932, 1.8436, 0.0], [0.0, 0.0, 23.0]], "fractional_positions": {"Se": "0.0000 0.0000 0.3302; 0.6667 0.6667 0.4437; 0.0000 0.0000 0.5560; 0.3333 0.3333 0.6698", "Pt": "0.3333 0.3333 0.3872; 0.6667 0.6667 0.6130"}}, "run_times": ["r²SCAN+rVV10 relaxation in VASP, 7 runs (3 to 6 atoms): 47 to 414 s each on 8 vCPUs (AMD EPYC, Intel Xeon).", "r²SCAN+rVV10 relaxation in VASP, 4 runs (6 atoms): 387 to 852 s each on 16 vCPUs (AMD EPYC).", "r²SCAN+rVV10 single point and bands in VASP (6 atoms): 119 s on 16 vCPUs (AMD EPYC).", "r²SCAN+rVV10 single points in VASP (6 atoms): 597 s on 8 vCPUs (AMD EPYC).", "rev-vdW-DF2 relaxation in VASP, 9 runs (3 to 6 atoms): 28 to 350 s each on 8 vCPUs (AMD EPYC, Intel Xeon).", "rev-vdW-DF2 single point and bands in VASP (6 atoms): 138 s on 8 vCPUs (AMD EPYC).", "rev-vdW-DF2 single point and bands with spin–orbit coupling in VASP (6 atoms): 379 s on 16 vCPUs (AMD EPYC).", "rev-vdW-DF2 single points in VASP (6 atoms): 194 s on 8 vCPUs (Intel Xeon).", "optB86b-vdW relaxation in VASP, 9 runs (3 to 6 atoms): 22 to 463 s each on 8 vCPUs (AMD EPYC, Intel Xeon).", "optB86b-vdW single point and bands in VASP (6 atoms): 72 s on 8 vCPUs (AMD EPYC).", "optB86b-vdW single points in VASP (6 atoms): 223 s on 8 vCPUs (AMD EPYC).", "LDA relaxation in VASP, 9 runs (3 to 6 atoms): 20 to 328 s each on 8 vCPUs (AMD EPYC, Intel Xeon).", "LDA single point and bands in VASP (6 atoms): 38 s on 8 vCPUs (AMD EPYC).", "LDA single points in VASP (6 atoms): 221 s on 8 vCPUs (AMD EPYC).", "HSE06-D3(BJ) single point in VASP, 3 runs (6 atoms): 453 to 1,112 s each on 32 vCPUs (AMD EPYC, Intel Xeon).", "r²SCAN+rVV10 single points with spin in VASP (6 atoms): 324 s on 8 vCPUs (Intel Xeon).", "r²SCAN+rVV10 single points of the layers, together and alone, in VASP (6 atoms): 143 s on 8 vCPUs (AMD EPYC)."]}